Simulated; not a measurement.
{"formula": "Cs3NdHo2Se6", "space_group": "C2/m", "property": "band gap", "method": {"name": "HSE06, without phonons or spin–orbit coupling", "program": "our DFT code", "known_error": "In our tests on six semiconductors with 4f electrons in the core, HSE06's gap was narrower than the measured one, mostly an edge of absorption, by 0.35 eV on average and by up to 0.6."}, "notes": ["HSE06's band edges were sought on its k-mesh, at points where the ground state's bands lie at or near their edges, and where its own levels pointed to a narrower gap. So a place that symmetry doesn't fix is usually taken from those bands, and is only rough.", "Real 4f levels can lie within the gap, and absorb light below it.", "Coordinates of k are in the reciprocal axes of the conventional cell.", "The remaining notes are on the crystal's structure and ground state.", "Nd and Ho are calculated as trivalent, with their 4f electrons held in the core, so those moments and levels are left out. Their PAW files are pslibrary's, regenerated with an added f projector that was set by agreement with VASP."], "structure": {"cell": {"a": 7.342, "b": 12.72, "c": 8.669, "beta": 106.4}, "sites": [["Cs", "2a", 0, 0, 0], ["Cs", "4g", 0, 0.3359, 0], ["Nd", "2d", 0, 0.5, 0.5], ["Ho", "4h", 0, 0.1669, 0.5], ["Se", "4i", 0.2193, 0, 0.6872], ["Se", "8j", 0.2342, 0.3285, 0.6883]], "relaxed_in": "r²SCAN+rVV10", "starting_structure": "a calculated one from the Alexandria database"}, "values": {"band_gap_eV": 2.56, "gap_type": "indirect", "valence_top_at": "Γ", "conduction_bottom_at": "zone-boundary point k = (0, 1, 0)", "least_direct_gap_eV": 3.0, "least_direct_gap_at": "near k = (0.5, 0.39, −0.5)"}, "ground_state": {"method": "r²SCAN+rVV10", "program": "our DFT code", "energy_above_hull_meV_per_atom": 6, "band_gap_eV": 2.08, "magnetic_order_without_4f_moments": "none"}, "run_times": {"this_property": ["Our DFT code, HSE06 single point with band energies (12 atoms, 3×3×3 k-mesh, bands at 6 k-points): 3.2 min on 16 vCPUs (Intel Xeon)."]}}